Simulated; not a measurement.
{"formula": "MgHf", "space_group": "P4/nmm", "property": "relaxed structure and formation energy", "method": {"name": "r²SCAN", "program": "dft", "known_error": "On alloys and other crystals with few anions or none in our tests, it missed measured formation enthalpies by 0.05 eV per atom and volumes by 1.5% on average. Its competing phases and elements may have used one too. Put on one zero, their energies agreed within 0.13 meV per atom in nine of ten, but about one magnetic run in fifty ended in another state."}, "notes": ["A learned potential took the relaxation's first steps, and DFT finished it. No distortion of lower symmetry was looked for, except any that an order of spins or orbitals brings, so the crystal may be unstable against one.", "The values with spin–orbit coupling rest on a further run, with no atom moved. All the others leave it out.", "The hull is built from a list of measured and predicted phases of these elements, in the same method. Most of those were relaxed by a learned potential and then loosely by DFT, which in a few left the potential's cell as it was.", "In our tests the cohesive energies of 22 transition metals missed by 0.4 eV per atom on average, and a compound carries its elements' errors in proportion.", "The states at the Fermi level are averaged over about 0.1 eV.", "The formation energy is relative to hcp Mg and hcp Hf."], "values": {"formation_energy_eV_per_atom": -0.007, "energy_above_hull_meV_per_atom": 0, "cohesive_energy_eV_per_atom": 4.04, "band_gap_eV": 0.0, "states_at_fermi_level_per_eV_per_atom": 0.38, "unenhanced_sommerfeld_coefficient_mJ_per_K2_per_mol_of_atoms": 0.89, "density_g_per_cm3": 7.49, "volume_Å3_per_atom": 22.47, "magnetic_order": "none", "formation_energy_with_spin_orbit_eV_per_atom": -0.005, "band_gap_with_spin_orbit_eV": 0.0, "states_at_fermi_level_with_spin_orbit_per_eV_per_atom": 0.38, "dimensions_of_bonding": 3, "is_polar": false, "nearest_neighbours_Å": {"Hf–Hf": 3.04, "Mg–Mg": 3.06}, "neighbours": {"Mg": "8 Mg (4 at 3.06 and 4 at 3.25 Å) and 4 Hf at 3.32 Å [cuboctahedron]", "Hf": "8 Hf (4 at 3.04 and 4 at 3.06 Å) and 4 Mg at 3.32 Å [cuboctahedron]"}, "lowest_mixture_of_other_formulas": [{"formula": "Hf", "share_of_atoms": 0.5}, {"formula": "Mg", "share_of_atoms": 0.5}], "energy_above_that_mixture_meV_per_atom": -7}, "structure": {"origin_choice": 2, "cell": {"a": 3.056, "c": 9.624}, "sites": [["Mg", "2c", 0.25, 0.25, 0.1263], ["Hf", "2c", 0.25, 0.25, 0.6114]], "relaxed_in": "r²SCAN", "before_relaxation": {"source": "a calculated one from the Alexandria database", "space_group": "P4/nmm", "origin_choice": 2, "cell": {"a": 3.066, "c": 9.653}, "sites": [["Mg", "2c", 0.25, 0.25, 0.1263], ["Hf", "2c", 0.25, 0.25, 0.6115]]}}, "notes_on_the_results": {"notes": ["Another structure of this formula, one from the Materials Project in space group R-3m, lies 161 meV per atom above the crystal.", "No lower state came from starting with parallel spins."]}, "run_times": {"relaxation_and_ground_state": ["The learned potential PET-MAD, first guess at the structure, which DFT may not use (4 atoms): 10 s on 4 vCPUs (Intel Xeon).", "r²SCAN single point, 4 runs (4 atoms): from 7 s (384 k-points, light settings) to 10 s (384 k-points, spin-polarised, light settings) on 4 vCPUs (AMD EPYC), summing to 35 s.", "r²SCAN relaxation (4 atoms, 432 k-points, 6 steps): 18 s on 4 vCPUs (AMD EPYC).", "r²SCAN relaxation (4 atoms, 2,420 k-points, 7 steps): 15 s on 16 vCPUs (AMD EPYC).", "r²SCAN single point with band energies (4 atoms, 486 k-points, bands at 234 k-points): 14 s on 4 vCPUs (AMD EPYC).", "r²SCAN single point with density of states (4 atoms, 1,600 k-points): 17 s on 4 vCPUs (AMD EPYC).", "r²SCAN+SOC single point with density of states (4 atoms, 1,600 k-points): 23 s on 16 vCPUs (AMD EPYC).", "Together these used 16 vCPU-minutes."]}}